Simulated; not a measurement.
{"formula": "TlMn(BO3)2", "space_group": "P-1", "property": "relaxed structure and formation energy", "method": {"name": "r²SCAN+U (U = 1.7 eV on Mn)", "program": "our DFT code", "known_error": "On oxides and halides with a U in our tests, it missed measured formation enthalpies by 0.03 eV per atom and volumes by 1% on average. Its competing phases and elements may have used any of our builds. Put on one zero, their energies agreed within 0.13 meV per atom in nine of ten, but about one magnetic run in fifty ended in another state."}, "notes": ["A learned potential took the relaxation's first steps, and DFT finished it. No distortion of lower symmetry was looked for, except any that an order of spins or orbitals brings, so the crystal may be unstable against one.", "The values with spin–orbit coupling rest on a further run, with no atom moved and the spins started along c. All the others leave it out. In our tests on six compounds, our DFT code and VASP differed by 0.01 eV per atom on average in the coupling's effect on the formation energy.", "The hull is built from a list of measured and predicted phases of these elements, in the same method. Most of those were relaxed by a learned potential and then loosely by DFT, which in a few left the potential's cell as it was.", "The energies of the metals with a U, and of O₂, F₂ and Cl₂, each have a shift that is fitted to measured formation enthalpies.", "A label such as O1 counts that element's sites, in the structure's order.", "The formation energy is relative to hcp Tl, Mn's fitted energy, α-rhombohedral B and O₂'s fitted energy.", "Our list of phases has no other structure of this formula, so none was compared.", "Its gap is called direct or indirect in the zone of the magnetic cell, which is twice as large as the crystal's primitive cell and folds its bands.", "In our tests on oxides, the gap in r²SCAN with a U missed measured ones by 0.5 eV on average, and was about as often too wide as too narrow.", "r²SCAN+U can choose the wrong magnetic order, or give one to a crystal that really has none."], "caution": "Some of these results are doubtful; see the notes after them.", "values": {"formation_energy_eV_per_atom": -2.072, "energy_above_hull_meV_per_atom": 19, "band_gap_eV": 1.61, "gap_is_direct": false, "least_direct_gap_eV": 1.77, "density_g_per_cm3": 6.06, "volume_Å3_per_atom": 10.32, "magnetic_order": "antiferromagnetic", "kind_of_order_is_decided_in_this_method": true, "net_moment_μB_per_formula_unit": 0.0, "formation_energy_with_spin_orbit_eV_per_atom": -2.061, "band_gap_with_spin_orbit_eV": 1.61, "dimensions_of_bonding": 3, "is_polar": false, "nearest_neighbours_Å": {"B–O": 1.37, "Mn–O": 1.94, "Tl–O": 2.16}, "neighbours": {"Tl": "6 O (2 at 2.16 and 4 at 2.35 Å) [TlO₆ octahedron]", "Mn": "6 O (4 at 1.94 and 2 at 2.23 Å) [MnO₆ octahedron, uneven bonds]", "B": "3 O (1 at 1.37 and 2 at 1.38 Å)", "O1": "1 B at 1.38 Å, 1 Mn at 1.94 Å (B–O–Mn 123°) and 1 Tl at 2.35 Å", "O2": "1 B at 1.37 Å, 1 Tl at 2.16 Å and 1 Mn at 2.23 Å", "O3": "1 B at 1.38 Å, 1 Mn at 1.94 Å (B–O–Mn 125°) and 1 Tl at 2.35 Å"}, "shortest_distances_of_other_pairs_Å": {"Tl–Mn": 3.75}, "lowest_mixture_of_other_formulas": [{"formula": "TlB5O8", "space_group": "Pbca", "share_of_atoms": 0.56, "formation_energy_eV_per_atom": -2.507}, {"formula": "Tl2Mn2O7", "space_group": "Fd-3m", "share_of_atoms": 0.293, "formation_energy_eV_per_atom": -1.427, "structure_is_from": "the Materials Project"}, {"formula": "TlMn6O12", "space_group": "C2/m", "share_of_atoms": 0.127, "formation_energy_eV_per_atom": -1.829, "structure_is_by_analogy": true}, {"formula": "MnO2", "space_group": "P4_2/mnm", "share_of_atoms": 0.02, "formation_energy_eV_per_atom": -1.836, "structure_is_from": "the Materials Project"}], "energy_above_that_mixture_meV_per_atom": 19}, "structure": {"cell": {"a": 4.701, "b": 4.816, "c": 5.767, "alpha": 68.29, "beta": 66.15, "gamma": 62.52}, "sites": [["Tl", "1a", 0, 0, 0], ["Mn", "1h", 0.5, 0.5, 0.5], ["B", "2i", 0.2249, 0.2568, 0.2702], ["O", "2i", 0.0696, 0.4801, 0.7262], ["O", "2i", 0.2569, 0.9677, 0.2516], ["O", "2i", 0.4982, 0.7154, 0.7263]], "relaxed_in": "r²SCAN+U (U = 1.7 eV on Mn)", "before_relaxation": {"source": "a calculated one from the Alexandria database", "space_group": "P-1", "cell": {"a": 4.761, "b": 4.879, "c": 5.855, "alpha": 68.42, "beta": 66.37, "gamma": 62.49}, "sites": [["Tl", "1a", 0, 0, 0], ["Mn", "1h", 0.5, 0.5, 0.5], ["B", "2i", 0.2244, 0.2571, 0.2697], ["O", "2i", 0.0681, 0.481, 0.7265], ["O", "2i", 0.257, 0.9688, 0.2518], ["O", "2i", 0.4997, 0.7161, 0.7269]]}}, "notes_on_the_results": {"notes": ["Through its 6 O, Tl shares corners with 6 Mn and 6 B. Through its 6 O, Mn shares corners with 6 Tl and 6 B. Through its 3 O, B shares corners with 3 Tl and 3 Mn.", "Occupations of the d shells' natural orbitals, out of 1 for each spin, with U = 1.7 eV on Mn: Mn, majority 1.00 × 2, 0.99, 0.98, 0.44 and minority 0.24, 0.13, 0.08, 0.06, 0.04.", "The electrons with a U may settle in several states, and this is the lowest that a search found in this cell."]}, "run_times": {"relaxation_and_ground_state": ["The learned potential PET-OMat, first guess at the structure, which DFT may not use (10 atoms): 10 s on 4 vCPUs (AMD EPYC).", "Our DFT code, r²SCAN+U single point, 9 runs (spin-polarised): from 13 s (10 atoms, 80 k-points) to 29 s (10 atoms, 96 k-points, light settings) on 4 vCPUs (Intel Xeon), summing to 2.9 min.", "Our DFT code, r²SCAN+U single point, 10 runs (spin-polarised): from 7 s (20 atoms, 40 k-points, light settings) to 37 s (20 atoms, 216 k-points) on 16 vCPUs, summing to 2.7 min.", "Our DFT code, r²SCAN+U search for the lowest filling of the orbitals, 2 runs (spin-polarised, light settings): 11 s (10 atoms, 3×3×3 k-mesh) and 20 s (20 atoms, 18 k-points) on 4 vCPUs (Intel Xeon).", "Our DFT code, r²SCAN+U relaxation (10 atoms, 80 k-points, spin-polarised, 7 steps): 12 s on 16 vCPUs (Intel Xeon).", "Our DFT code, r²SCAN+U single point with band energies, 4 runs (20 atoms, spin-polarised): from 9 s (30 k-points, bands at 15 k-points) to 55 s (216 k-points, bands at 188 k-points) on 16 vCPUs, summing to 2.5 min.", "Our DFT code, r²SCAN+U+SOC single point with band energies (20 atoms, 30 k-points, bands at 15 k-points): 33 s on 16 vCPUs (Intel Xeon).", "Together these used 1.8 vCPU-hours."]}}